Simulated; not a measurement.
{"formula": "BaAgAuSnSe4", "space_group": "C2", "property": "spin–orbit splittings at the band edges", "method": {"name": "r²SCAN with spin–orbit coupling", "program": "dft", "known_error": "In our tests on 11 semiconductors with no atom heavier than tellurium, r²SCAN's split-off energies were typically 5% under the measured ones (in Carrier and Wei, arXiv:cond-mat/0403409), while its gaps are usually too narrow, and its spin splittings have had only one test against measurement (Sakano et al., arXiv:1205.3005)."}, "notes": ["The bands, and so the gap, were made self-consistent with spin–orbit coupling, with no atom moved.", "Coordinates of k are in the reciprocal axes of the conventional cell.", "The remaining notes are on the crystal's structure and ground state.", "r²SCAN+rVV10 puts Cu's and Ag's filled d levels too high, so such a compound's gap is typically 0.6 to 1.1 eV too narrow, and can close."], "caution": "Some of these results are doubtful; see the notes after them.", "structure": {"cell": {"a": 10.157, "b": 8.412, "c": 7.007, "beta": 130.7}, "sites": [["Ag", "2a", 0, 0, 0], ["Ba", "2b", 0, 0.3293, 0.5], ["Au", "2a", 0, 0.6582, 0], ["Sn", "2b", 0, 0.8307, 0.5], ["Se", "4c", 0.189, 0.6562, 0.896], ["Se", "4c", 0.1906, 0.0087, 0.4785]], "relaxed_in": "r²SCAN+rVV10", "starting_structure": "a calculated one from the Open Quantum Materials Database"}, "values": {"r²SCAN_gap_without_the_coupling_eV": 0.54, "r²SCAN_gap_with_the_coupling_eV": 0.53, "valence_top_at": "zone-boundary point k = (0, 1, 0)", "conduction_bottom_at": "Γ", "valence_spin_splitting_meV": 0, "valence_spin_splitting_coefficient_α_eV_Å": 0.15, "conduction_spin_splitting_meV": 0, "conduction_spin_splitting_coefficient_α_eV_Å": 0.17}, "ground_state": {"method": "r²SCAN+rVV10", "program": "dft", "energy_above_hull_meV_per_atom": 13, "magnetic_order": "none"}, "notes_on_the_results": {"notes": ["r²SCAN's gap with the coupling, 0.53 eV, is well under HSE06's with spin–orbit coupling, 0.95, which can make the spin splittings many times too large.", "Without the coupling, neither edge is a threefold level that lies clear of the other bands, so no split-off energy is given.", "Spins at the valence edge: the band's two branches lie within 1 meV of each other. Near the zone-boundary point k = (0, 1, 0) they part by 2αk, with a linear coefficient α of 0.15 eV Å roughly along [1 0 1], 0.06 along [0 0 1], and next to nothing at right angles to both. The spins point towards the point or away from it, in a radial pattern, one way where k lies roughly along [1 0 1] and the other way where it lies across that. Their component along any one axis makes up at most 84% of their squared length, with each direction of k weighted by its splitting squared. Rashba's pattern makes up 1% of the spins' squared length, with the same weights.", "Spins at the conduction edge: the band's two branches lie within 1 meV of each other. Near Γ they part by 2αk, with a linear coefficient α of 0.17 eV Å along [1 0 −1] and next to nothing across it. The spins keep mostly to one axis, along [2 0 3]. Their component along it makes up 93% of their squared length, with each direction of k weighted by its splitting squared. Rashba's pattern makes up 75% of the spins' squared length, with the same weights."]}, "run_times": {"this_property": ["r²SCAN single point, 2 runs (8 atoms): 13 s (45 k-points) and 23 s (180 k-points) on 4 vCPUs (AMD EPYC).", "r²SCAN single point with band energies (8 atoms, 100 k-points, bands at 150 k-points): 22 s on 16 vCPUs (AMD EPYC).", "r²SCAN single point with band energies (8 atoms, 100 k-points, bands at 10 k-points): 20 s on 4 vCPUs (AMD EPYC).", "r²SCAN+SOC single point with band energies (8 atoms, 4×4×4 k-mesh, with a search for the band edges over many further k-points): 49 s on 16 vCPUs (AMD EPYC).", "Together these used 23 vCPU-minutes."]}}